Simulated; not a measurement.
{"material": "amorphous Al₇₈Ta₁₅La₇ oxide", "family": "amorphous high-κ oxides", "design": {"base": "Al", "second": "Ta", "second_percent": 15, "third": "La", "third_percent": 7, "fourth": null, "fourth_percent": 0, "nitrogen": 0}, "nominal_atomic_percent": {"Al": 29.43, "La": 2.64, "O": 62.26, "Ta": 5.66}, "method": "One cell of this glass, which learned potentials quenched from the melt and DFT then relaxed. One cell's values scatter about the glass's. Springs kept the hot anions from pairing. So fast a quench leaves more disorder than a real glass has, and the composition may really crystallise or unmix. VASP then calculated the cells in r²SCAN+rVV10 at one k-point, without spin. A cell counts as relaxed if no force is over 0.15 eV/Å. A learned potential proposes how the ions follow a strain or a field, and directions in which it slides are pinned. That can leave one cell's modulus a fifth too high. The moduli are Voigt's averages, an upper bound. Neighbours are counted within 1.32 times the cation's usual distance to its three nearest anions, and their means are over the cations. The mean bond length averages each kind of bond's median. The formation energy is from the elements' crystals and molecules, whose runs had their own cutoff and k-meshes, with no correction. The electrons' responses are plain r²SCAN's. The spectrum is of independent electrons on a finer mesh, with the empty bands raised by HSE06's shift. Tauc's line is fitted where α is 30,000 to 200,000 per cm, and no gap is given where it ends well below the cells' lowest transitions. The index is at 633 nm, from ε∞ in a finite field, with that spectrum's dispersion.", "check_against_measurements": {"summary": "Against measurements on dense films and bulk glasses of oxides and oxynitrides, this method's mean error, and its root-mean-square error in a change, were: density 1% low and 5% (45 cases); Young's modulus 18% low and 21% (29 cases); index 1% high and 3% (34 cases); dielectric constant κ 3% low and 37% (76 cases); Tauc gap 13% low and 23% (31 cases, and 1 with no value). Over amorphous materials of all sorts, they were 1% high and 2% for 50 bond lengths, and 1% high and 13% for 53 coordination numbers. No formation energy or thermal conductivity was compared.", "properties": {"density": {"bar": "met", "least_change_taken_as_resolved": "12%"}, "Young's modulus": {"bar": "missed, with an error in a change of 21% (23% among films), against a bar of 11% and 64% for predicting no change", "least_change_taken_as_resolved": "26%"}, "refractive index": {"bar": "missed, with an error in a change of 4.1% among films, against a bar of 3.5% and 19% for predicting no change", "least_change_taken_as_resolved": "7%"}, "dielectric constant κ": {"bar": "missed, with an error in a change of 37% (45% among films), against a bar of 15% and 90% for predicting no change", "least_change_taken_as_resolved": "57%"}, "Tauc gap": {"bar": "missed, with an error in a change of 23%, against a bar of 9% and 39% for predicting no change", "least_change_taken_as_resolved": "26%"}, "mean bond length": {"bar": "missed, with an error in a change of 2.7% among films, against a bar of 2% and 22% for predicting no change", "least_change_taken_as_resolved": "4%"}, "mean coordination number": {"bar": "missed, with an error in a change of 13% (15% among films), against a bar of 10% and 69% for predicting no change", "least_change_taken_as_resolved": "17%"}}}, "atoms_in_the_cell": {"Al": 29, "La": 3, "O": 63, "Ta": 6}, "density_g_per_cm3": 4.631, "youngs_modulus_gpa": 122.027, "mean_coordination": 4.974, "mean_bond_length_angstrom": 1.947, "formation_energy_ev_per_atom": -3.248, "static_dielectric_constant": 11.981, "refractive_index": 1.804, "tauc_gap_ev": 5.47, "bulk_modulus_gpa": 111.661, "shear_modulus_gpa": 46.298, "electronic_dielectric_constant": 3.183, "hse06_gap_between_levels_at_gamma_ev": 4.779, "failures": [], "structure_from_the_learned_potential": {"cubic_cell_side_angstrom": 10.582, "positions_angstrom": {"Al": [[9.619, 6.13, 10.403], [8.269, 1.989, 7.067], [3.521, 0.651, 7.387], [5.7, 10.059, 9.167], [0.352, 10.005, 0.419], [5.935, 4.407, 2.66], [3.25, 6.968, 6.765], [2.924, 9.302, 9.34], [10.028, 9.163, 3.264], [7.677, 4.636, 8.235], [4.747, 3.763, 7.794], [1.021, 4.59, 1.658], [2.0, 7.144, 0.395], [9.86, 10.431, 8.115], [9.637, 0.601, 5.066], [5.773, 5.85, 5.787], [0.707, 7.394, 8.06], [8.059, 8.958, 10.002], [1.364, 9.316, 5.99], [2.055, 1.365, 4.581], [2.118, 4.238, 4.619], [8.59, 6.275, 6.051], [4.342, 5.009, 10.537], [0.091, 4.688, 7.257], [2.517, 4.962, 8.643], [7.036, 6.106, 0.294], [6.815, 2.166, 9.639], [4.053, 10.448, 3.457], [8.558, 3.774, 1.085]], "La": [[3.579, 1.803, 0.639], [7.59, 0.73, 2.136], [6.54, 9.557, 6.055]], "O": [[8.82, 2.318, 5.342], [2.349, 0.252, 6.038], [1.597, 5.999, 7.389], [8.527, 10.404, 3.96], [4.051, 8.701, 3.421], [1.743, 3.428, 0.562], [6.385, 3.481, 8.486], [0.724, 4.103, 5.725], [4.86, 10.089, 7.571], [3.513, 7.624, 1.439], [6.121, 5.727, 3.972], [6.651, 1.643, 6.261], [2.894, 5.945, 10.067], [3.798, 3.686, 9.387], [7.398, 5.081, 1.786], [3.136, 2.8, 4.724], [1.22, 0.949, 0.325], [8.359, 7.342, 0.013], [0.232, 1.299, 8.34], [1.115, 8.413, 2.99], [7.134, 2.679, 0.708], [6.84, 9.594, 0.532], [4.973, 0.085, 1.956], [0.124, 9.728, 4.844], [1.004, 3.963, 8.65], [5.446, 1.104, 9.827], [8.981, 3.003, 2.685], [4.887, 7.309, 6.109], [8.033, 1.376, 8.709], [5.713, 5.79, 9.872], [7.131, 9.187, 8.529], [9.642, 9.723, 9.735], [9.565, 2.651, 0.051], [9.033, 3.737, 7.487], [5.405, 4.124, 6.003], [9.016, 5.154, 4.75], [8.938, 0.239, 6.671], [2.845, 0.419, 8.976], [9.855, 10.064, 1.762], [2.275, 7.915, 5.405], [7.713, 7.554, 5.202], [9.082, 7.65, 2.906], [4.903, 0.468, 4.827], [4.512, 9.097, 10.186], [1.655, 6.202, 1.878], [7.171, 5.748, 6.958], [3.851, 5.303, 7.487], [9.988, 5.008, 1.102], [0.364, 1.719, 4.516], [2.611, 8.119, 8.078], [1.716, 8.904, 0.025], [9.804, 6.36, 7.32], [0.469, 6.862, 9.776], [6.513, 8.892, 3.22], [4.588, 4.258, 1.525], [0.963, 3.962, 3.275], [6.217, 7.169, 1.552], [2.626, 0.709, 3.08], [2.92, 5.729, 4.263], [5.962, 2.871, 3.567], [4.127, 2.248, 7.057], [0.311, 9.042, 7.448], [8.293, 5.036, 9.844]], "Ta": [[9.828, 3.5, 4.282], [5.127, 8.744, 1.485], [7.347, 7.232, 3.291], [2.568, 7.392, 3.35], [0.553, 2.391, 9.837], [5.245, 2.361, 5.265]]}}, "structure_relaxed_by_dft": {"cubic_cell_side_angstrom": 10.569, "positions_angstrom": {"Al": [[9.611, 6.122, 10.398], [8.259, 1.985, 7.072], [3.52, 0.657, 7.406], [5.734, 10.033, 9.224], [0.348, 9.98, 0.42], [5.924, 4.408, 2.664], [3.243, 6.971, 6.741], [2.928, 9.301, 9.319], [10.011, 9.154, 3.263], [7.668, 4.643, 8.225], [4.745, 3.765, 7.777], [1.024, 4.577, 1.653], [1.999, 7.138, 0.39], [9.852, 10.405, 8.092], [9.62, 0.607, 5.063], [5.752, 5.846, 5.779], [0.71, 7.386, 8.052], [8.071, 8.934, 9.975], [1.368, 9.308, 5.981], [2.055, 1.358, 4.594], [2.116, 4.235, 4.624], [8.578, 6.277, 6.04], [4.333, 5.013, 10.52], [0.084, 4.681, 7.25], [2.516, 4.96, 8.616], [7.02, 6.093, 0.292], [6.792, 2.173, 9.628], [4.056, 10.433, 3.459], [8.557, 3.769, 1.08]], "La": [[3.565, 1.778, 0.633], [7.572, 0.727, 2.131], [6.516, 9.523, 6.094]], "O": [[8.81, 2.317, 5.345], [2.351, 0.253, 6.051], [1.592, 5.996, 7.373], [8.526, 10.394, 3.943], [4.064, 8.691, 3.4], [1.744, 3.428, 0.55], [6.378, 3.486, 8.476], [0.716, 4.1, 5.719], [4.845, 10.074, 7.632], [3.508, 7.597, 1.444], [6.104, 5.722, 3.969], [6.647, 1.64, 6.261], [2.89, 5.946, 10.04], [3.796, 3.697, 9.362], [7.396, 5.082, 1.796], [3.13, 2.794, 4.734], [1.185, 0.948, 0.35], [8.349, 7.332, 0.035], [0.217, 1.297, 8.301], [1.124, 8.427, 2.977], [7.131, 2.689, 0.705], [6.805, 9.598, 0.451], [4.974, 0.096, 1.963], [0.124, 9.719, 4.842], [1.015, 3.957, 8.624], [5.426, 1.112, 9.832], [8.976, 2.983, 2.669], [4.888, 7.323, 6.104], [7.996, 1.351, 8.707], [5.698, 5.802, 9.846], [7.135, 9.137, 8.5], [9.646, 9.696, 9.708], [9.547, 2.675, 0.005], [9.021, 3.733, 7.492], [5.405, 4.117, 5.993], [9.004, 5.157, 4.743], [8.92, 0.233, 6.662], [2.81, 0.444, 8.987], [9.809, 10.01, 1.738], [2.275, 7.911, 5.394], [7.698, 7.549, 5.188], [9.108, 7.614, 2.925], [4.894, 0.447, 4.841], [4.487, 9.092, 10.192], [1.644, 6.195, 1.873], [7.158, 5.745, 6.943], [3.85, 5.306, 7.448], [9.977, 4.997, 1.106], [0.367, 1.718, 4.521], [2.599, 8.118, 8.061], [1.724, 8.898, 0.025], [9.783, 6.352, 7.321], [0.467, 6.864, 9.771], [6.538, 8.884, 3.154], [4.586, 4.275, 1.521], [0.976, 3.949, 3.27], [6.199, 7.145, 1.543], [2.621, 0.699, 3.092], [2.924, 5.723, 4.276], [5.95, 2.866, 3.557], [4.135, 2.242, 7.058], [0.304, 9.021, 7.427], [8.276, 5.038, 9.839]], "Ta": [[9.822, 3.494, 4.276], [5.122, 8.726, 1.491], [7.362, 7.202, 3.27], [2.565, 7.381, 3.335], [0.559, 2.383, 9.806], [5.239, 2.349, 5.262]]}}, "run_times": ["melt and quench on the learned potential PET-MAD-S 1.6 (with VASP's single points, to correct its pressure), 6 runs (100 to 101 atoms): 4,938 to 5,905 s each on 4 vCPUs (AMD EPYC, Intel Xeon).", "r²SCAN+rVV10 relaxation in VASP, 6 runs (100 to 101 atoms): 326 to 703 s each on 16 vCPUs (AMD EPYC, Intel Xeon).", "r²SCAN response to a field in VASP, 4 runs (100 to 101 atoms): 1,532 to 1,843 s each on 16 vCPUs (AMD EPYC).", "r²SCAN+rVV10 force constants in VASP, 4 runs (100 to 101 atoms): 526 to 903 s each on 16 vCPUs (AMD EPYC, Intel Xeon).", "r²SCAN+rVV10 elastic constants in VASP, 6 runs (100 to 101 atoms): 844 to 1,369 s each on 16 vCPUs (AMD EPYC, Intel Xeon).", "HSE06 levels in VASP, 4 runs (100 to 101 atoms): 163 to 249 s each on 16 vCPUs (AMD EPYC, Intel Xeon).", "r²SCAN optical spectrum in VASP, 4 runs (100 to 101 atoms): 662 to 944 s each on 16 vCPUs (AMD EPYC)."]}